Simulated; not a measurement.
{"formula": "Ca2Rh3Ir", "space_group": "R-3m", "property": "phonon-limited electrical resistivity", "method": {"name": "An attempt at harmonic phonons and their coupling to each spin's electrons by linear response in PBEsol, without spin–orbit coupling", "program": "dft", "known_error": "It leaves out magnons and disorder of the spins, and in our tests it gave 0.24 to 0.79 times the measured resistivities of seven magnets that are ordered at 300 K, and Fe's current a polarisation of 21%, against 77% measured in a film (arXiv:2412.20531)."}, "notes": ["It's in PBEsol since we don't run r²SCAN's linear response on magnets."], "caution": "The crystal's structure or ground state is in some doubt; see the notes after the results.", "values": {"resistivity_300K_microohm_cm": null}, "structure": {"cell": {"a": 5.339, "c": 12.863}, "sites": [["Ca", "6c", 0, 0, 0.3742], ["Rh", "9d", 0.5, 0, 0.5], ["Ir", "3a", 0, 0, 0]], "relaxed_in": "r²SCAN", "starting_structure": "a calculated one from the Alexandria database"}, "ground_state": {"method": "r²SCAN", "program": "dft", "energy_above_hull_meV_per_atom": 7, "magnetic_order": "ferromagnetic", "kind_of_order_is_decided_in_this_method": false}, "notes_on_the_results": {"notes": ["No value is given. PBEsol loses its moments, so the response would be of another state than the ground state's. Either state may be the real one.", "The remaining notes are on the crystal's structure and ground state.", "The crystal lies 7 meV per atom above another structure of this formula, one built by analogy with a form of Ca₂IrAl₃, in space group P6_3/mmc.", "The magnetic order is undecided, since the lowest states are too close to rank with confidence. DFT often gives a metal weak moments that the real one lacks, so this one's may not be real."]}, "run_times": {"this_property": ["PBEsol single point, 3 runs (6 atoms): from 7 s (108 k-points, spin-polarised) to 20 s (1,024 k-points, spin-polarised) on 4 vCPUs (Intel Xeon), summing to 39 s.", "PBEsol relaxation (6 atoms, 7×7×7 k-mesh, 6 steps): 14 s on 4 vCPUs (Intel Xeon).", "Together these used 3.5 vCPU-minutes."]}}